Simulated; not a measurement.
{"formula": "Co2P2O7", "space_group": "P-1", "property": "surface energy and band edges", "of": {"face": "(0 1 0)", "termination": "2 O, with Co at 0.37 Å beneath it as cut"}, "method": {"name": "r²SCAN+U (U = 2.3 eV on Co) on a slab", "program": "dft"}, "notes": ["The cut breaks 16.9 Co–O (2.08 to 2.25 Å) bonds per nm², for the two new faces together.", "In the slab, the orbitals that have a U started from the crystal's own filling. The free atoms were slightly shaken. The outer ions' other fillings weren't searched, and one may lie lower.", "The slab is bare and stoichiometric. A learned potential (PET-OMat) chose its cut and starting positions, from which r²SCAN+U relaxed it.", "The remaining notes are on the crystal's structure and ground state.", "The crystal's structure is within 0.1 Å of space group C2/m.", "In our tests on oxides, the gap in r²SCAN with a U missed measured ones by 0.5 eV on average, and was about as often too wide as too narrow.", "r²SCAN+U can choose the wrong magnetic order, or give one to a crystal that really has none.", "With a U, an order of the d orbitals can distort a crystal far more than it really does."], "caution": "Some of these results are doubtful; see the notes after them.", "values": {"surface_energy_J_per_m2": null, "ionisation_energy_eV": null, "electron_affinity_eV": null}, "structure": {"cell": {"a": 4.496, "b": 5.278, "c": 5.306, "alpha": 103.89, "beta": 97.86, "gamma": 98.05}, "sites": [["Co", "2i", 0.4953, 0.3082, 0.6871], ["P", "2i", 0.0926, 0.7794, 0.7838], ["O", "1a", 0, 0, 0], ["O", "2i", 0.2126, 0.379, 0.376], ["O", "2i", 0.2757, 0.6174, 0.9259], ["O", "2i", 0.2803, 0.9233, 0.6241]], "relaxed_in": "r²SCAN+U (U = 2.3 eV on Co)", "starting_structure": "a calculated one from the Materials Project", "slab": {"atoms": 66, "thickness_A": 15.1, "surface_cell": {"a": 5.31, "b": 8.99, "gamma": 82.1}}}, "ground_state": {"method": "r²SCAN+U", "program": "dft", "energy_above_hull_meV_per_atom": 8, "magnetic_order": "antiferromagnetic"}, "notes_on_the_results": {"notes": ["The slab, or the cell that it's set against, may not have kept the crystal's state of spins and orbitals. So its figures are unreliable, and none is given as a value.", "The remaining notes are on the crystal's structure and ground state.", "The crystal's relaxation began in space group C2/m with 11 atoms in the primitive cell, and didn't keep that symmetry.", "The crystal lies 8 meV per atom above another structure of this formula, a measured one (COD 2006658) in space group P2_1/c."], "on_the_method": {"known_error": "None applies, since it gives no value."}}, "run_times": {"this_property": ["The learned potential PET-OMat, first guess at the structure, which DFT may not use (22 atoms): 15 s on 4 vCPUs (AMD EPYC).", "The learned potential PET-OMat, screening and relaxations of candidate slabs, 4 runs: from 2.1 min (at most 96 atoms, 1 face) to 12 min (at most 96 atoms, 12 faces) on 16 vCPUs (AMD EPYC), summing to 24 min.", "r²SCAN+U relaxation in a fixed cell, 7 runs (spin-polarised): from 45 s (22 atoms, 60 k-points, 6 steps) to 5.1 min (66 atoms, 8 k-points, cell with vacuum, 7 steps) on 16 vCPUs (AMD EPYC), summing to 22 min.", "r²SCAN+U single point, 8 runs (spin-polarised): from 12 s (22 atoms, 60 k-points) to 2.3 min (66 atoms, 12 k-points, cell with vacuum) on 16 vCPUs, summing to 7.5 min.", "r²SCAN+U single point with band energies, 2 runs (spin-polarised): 10 s (22 atoms, 40 k-points, bands at 1 k-point) and 4.7 min (88 atoms, 12 k-points, bands at 29 k-points, cell with vacuum) on 16 vCPUs (AMD EPYC).", "r²SCAN+U single point with band energies (22 atoms, 24 k-points, bands at 1 k-point, spin-polarised): 19 s on 4 vCPUs (AMD EPYC).", "HSE06 single point with band energies (22 atoms, 24 k-points, bands at 2 k-points, spin-polarised): 49 s on 16 vCPUs (AMD EPYC).", "HSE06 single point (66 atoms, 6 k-points, spin-polarised, cell with vacuum): 4.6 h on 16 vCPUs (AMD EPYC).", "Together these used 88 vCPU-hours.", "These runs were for 3 cuts of its faces together."]}}